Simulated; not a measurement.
{"formula": "CaZrSe3", "space_group": "P6_3/mmc", "property": "band gap", "method": {"name": "HSE06, without phonons or spin–orbit coupling", "program": "dft", "known_error": "In our tests HSE06 closed several narrow gaps, of up to 0.3 eV, and an optical one of 0.75 eV. A zero can also be false where the real crystal has a lower symmetry."}, "notes": ["The calculation keeps the crystal's symmetry, so it could miss a gap that needs orbitals or charges to order, or atoms to pair."], "caution": "The crystal's structure or ground state is in some doubt; see the notes after the results.", "structure": {"cell": {"a": 6.955, "c": 6.34}, "sites": [["Ca", "2c", "1/3", "2/3", 0.25], ["Zr", "2a", 0, 0, 0], ["Se", "6h", 0.8226, 0.6452, 0.25]], "relaxed_in": "r²SCAN+rVV10", "starting_structure": "a guess, made by putting other elements into a known structure and scaling its cell"}, "values": {"band_gap_eV": 0.0}, "ground_state": {"method": "r²SCAN+rVV10", "program": "dft", "energy_above_hull_meV_per_atom": 367, "band_gap_eV": 0.0, "magnetic_order": "none"}, "notes_on_the_results": {"notes": ["The bands touch, cross or nearly do, so any gap is under 0.05 eV.", "The band edges aren't followed once the gap has closed, so how far the bands overlap or have crossed is unknown.", "The remaining notes are on the crystal's structure and ground state.", "The ground state's bands, in r²SCAN+rVV10, touch or overlap only slightly, and that functional can close a real gap."]}, "run_times": {"this_property": ["HSE06 single point with band energies (10 atoms, 80 k-points, bands at 7 k-points): 43 s on 16 vCPUs (AMD EPYC)."]}}